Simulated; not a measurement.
{"formula": "BaFeGa3", "space_group": "Pm-3m", "property": "magnetic moments under pressure", "method": {"name": "r²SCAN, from cells of slightly less and more volume with the shape and atoms relaxed, at 0 K", "program": "dft", "known_error": "In our tests of r²SCAN on three strongly magnetic metals, the net moment's fall with pressure was within 12% of the measured one in two of them, but three times too small in YFe₂, and in 29 crystals whose d ln m/d ln V was 1 or more, another meta-GGA found no magnetic order in half, and typically differed by a factor of two in the rest."}, "notes": ["The remaining notes are on the crystal's structure and ground state.", "r²SCAN puts the magnetic metals Cr, Fe and Co too low in energy beside many of their compounds, so one that has been made can seem unstable, most of all where that element is among its competing phases.", "r²SCAN can give a metal moments that are too large, or that the real one lacks, and can choose the wrong order."], "structure": {"cell": {"a": 4.736}, "sites": [["Ba", "1a", 0, 0, 0], ["Fe", "1b", 0.5, 0.5, 0.5], ["Ga", "3c", 0, 0.5, 0.5]], "relaxed_in": "r²SCAN", "starting_structure": "a calculated one from the Alexandria database"}, "values": {"log_moment_slope_with_log_volume": 1.9, "hydrostatic_bulk_modulus_GPa": 61.8}, "ground_state": {"method": "r²SCAN", "program": "dft", "energy_above_hull_meV_per_atom": 126, "magnetic_order": "antiferromagnetic"}, "notes_on_the_results": {"notes": ["With 2% less and more volume (steps of 0.02 in ln V), and the shape and atoms relaxed, in the same magnetic order, the pressure changes by +1.29 and −1.18 GPa, which is a bulk modulus of 61.8 GPa.", "The integral of the spin density's size, which is 0.50 μB per atom, changes by −3.92% when squeezed and by +3.68% when stretched, so d ln m/d ln V is 1.90."]}, "run_times": {"this_property": ["r²SCAN relaxation in a fixed cell, 3 runs (10 atoms, 432 k-points, spin-polarised, 1 step): 6 to 8 s each on 16 vCPUs (Intel Xeon), summing to 21 s."]}}